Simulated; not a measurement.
{"formula": "Sr2GaWO6", "space_group": "P2_1/c", "property": "Bader charges", "method": {"name": "r²SCAN+U (U = 3 eV on W), with Bader's analysis of the density", "program": "our DFT code", "known_error": "In our tests on over 100 crystals, our DFT code's and VASP's mean charges of an element differed by 0.01 e in the median, and by about 0.3 e at most, in perchlorates, where our DFT code's match a calculation with all the electrons."}, "notes": ["A Bader charge is not an oxidation state: in a salt it's usually smaller, and in an alloy it also counts how the atoms share the space.", "Our own script averages the atoms' charges, and gives any maximum of the density on a bond between two like atoms of a non-metal or metalloid to those atoms.", "The values leave out spin–orbit coupling.", "The remaining notes are on the crystal's structure and ground state.", "The gap in r²SCAN+U may be too narrow, but a U on Mo or W can also open a gap in a crystal that is really a metal.", "The magnetic orders were compared without spin–orbit coupling, which is strong on W, and can change which is lowest.", "r²SCAN+U can choose the wrong magnetic order, or give one to a crystal that really has none.", "A U can give moments to a compound with one d electron that really has none, as it does the metal SrVO₃, and VO₂, whose ions really pair."], "caution": "The crystal's structure or ground state is in some doubt; see the notes after the results.", "structure": {"cell": {"a": 5.571, "b": 5.535, "c": 9.654, "beta": 125.16}, "sites": [["Sr", "4e", 0.2486, 0.0017, 0.7494], ["Ga", "2a", 0, 0, 0], ["W", "2d", 0.5, 0, 0.5], ["O", "4e", 0.2196, 0.2514, 0.4756], ["O", "4e", 0.2403, 0.7547, 0.4801], ["O", "4e", 0.2905, -0.001, 0.2475]], "relaxed_in": "r²SCAN+U (U = 3 eV on W)", "starting_structure": "a calculated one from the Alexandria database"}, "values": {"mean_charges_e": {"Sr": 1.63, "Ga": 2.05, "W": 2.83, "O": -1.36}, "mean_basin_volumes_Å3": {"Sr": 15.5, "Ga": 6.7, "W": 9.4, "O": 12.4}}, "ground_state": {"method": "r²SCAN+U", "program": "our DFT code", "energy_above_hull_meV_per_atom": 28, "magnetic_order": "ferromagnetic"}, "notes_on_the_results": {"notes": ["The remaining notes are on the crystal's structure and ground state.", "The lowest calculated mixture of competing phases rests on the fitted energy of W, with which that metal's compounds are usually off by 0.1 eV for each of its atoms, and seldom by over 0.3. Alloys and other metal-rich compounds of W are left out in r²SCAN+U, and one of them might lower the mixture."]}, "run_times": {"this_property": ["Our DFT code, r²SCAN+U single point with Bader charges (20 atoms, 192 k-points, spin-polarised): 40 s on 16 vCPUs (AMD EPYC)."]}}